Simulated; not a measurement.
{"formula": "Ac2AgP2O", "space_group": "C2/m", "property": "electric field gradients and quadrupole couplings", "method": {"name": "r²SCAN", "program": "dft", "known_error": "In our tests on 74 crystals, 83 quadrupole couplings of various elements lay typically 10% from the measured ones, and within 25% four times in five, though small ones can be far off."}, "notes": ["The gradients are for atoms at rest. Vzz is the tensor's principal value of largest size. A coupling is the size of eQVzz/h, for the isotope's tabulated quadrupole moment Q (Stone, IAEA, INDC(NDS)-0833, 2021). A site's number counts its element's sites in the structure's order.", "We haven't compared a gradient at Ac1 and Ac2 with measurement, so the known error doesn't cover it.", "The values leave out spin–orbit coupling.", "The remaining notes are on the crystal's structure and ground state.", "r²SCAN puts Cu's and Ag's filled d levels too high, so such a compound's gap is typically 0.6 to 1.1 eV too narrow, and can close."], "structure": {"cell": {"a": 15.949, "b": 4.43, "c": 10.429, "beta": 131.02}, "sites": [["Ac", "4i", 0.1311, 0, 0.3087], ["Ac", "4i", 0.1726, 0, 0.7331], ["Ag", "4i", 0.4119, 0, 0.121], ["P", "4i", 0.1489, 0, 0.0255], ["P", "4i", 0.4575, 0, 0.5529], ["O", "4i", 0.2765, 0, 0.6283]], "relaxed_in": "r²SCAN", "starting_structure": "a guess, made by putting other elements into a structure that a learned potential had relaxed, and scaling its cell"}, "values": {"sites": {"Ac1": {"Vzz_1e21_V_per_m2": 21.5, "asymmetry": 0.16}, "Ac2": {"Vzz_1e21_V_per_m2": -22.8, "asymmetry": 0.07}, "Ag": {"Vzz_1e21_V_per_m2": 22.0, "asymmetry": 0.38}, "P1": {"Vzz_1e21_V_per_m2": -3.65, "asymmetry": 0.69}, "P2": {"Vzz_1e21_V_per_m2": 9.97, "asymmetry": 0.42}, "O": {"Vzz_1e21_V_per_m2": 0.31, "asymmetry": 0.01, "Vzz_axis": "towards a neighbouring Ac", "isotope": "17O", "quadrupole_coupling_size_MHz": 0.189, "highest_NQR_line_MHz": 0.057}}}, "ground_state": {"method": "r²SCAN", "program": "dft", "energy_above_hull_meV_per_atom": 2, "magnetic_order": "none"}, "notes_on_the_results": {"notes": ["By Löwdin's projections, O's p orbital along the axis of Vzz holds 1.61 electrons, and the two across it 1.61 each on average. These counts move charge from anions to cations, so they compare only between sites with like neighbours, and to about 0.03 electron. In our tests an imbalance of under 0.2 electron followed the gradient poorly."]}, "run_times": {"this_property": ["r²SCAN single point with electric field gradients (12 atoms, 135 k-points): 37 s on 4 vCPUs (Intel Xeon).", "r²SCAN single point (12 atoms, 135 k-points): 78 s on 4 vCPUs (Intel Xeon).", "Together these used 7.7 vCPU-minutes."]}}